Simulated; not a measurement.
{"formula": "CrFeAs2", "space_group": "Pnnm", "property": "Bader charges", "method": {"name": "r²SCAN, with Bader's analysis of the density", "program": "our DFT code", "known_error": "In our tests on over 100 crystals, our DFT code's and VASP's mean charges of an element differed by 0.01 e in the median, and by about 0.3 e at most, in perchlorates, where our DFT code's match a calculation with all the electrons."}, "notes": ["A Bader charge is not an oxidation state: in a salt it's usually smaller, and in an alloy it also counts how the atoms share the space.", "Our own script averages the atoms' charges, and gives any maximum of the density on a bond between two like atoms of a non-metal or metalloid to those atoms.", "Electrons between the atoms, as in an electride, count as an atom's unless the density has a maximum there.", "The remaining notes are on the crystal's structure and ground state.", "The crystal's relaxation began in space group Pmn2_1 with 8 atoms in the primitive cell, and ended within 0.03 Å of the higher symmetry of space group Pnnm.", "r²SCAN puts the magnetic metals Cr, Fe and Co too low in energy beside many of their compounds, so one that has been made can seem unstable, most of all where that element is among its competing phases.", "r²SCAN can give a metal moments that are too large, or that the real one lacks, and can choose the wrong order."], "caution": "The crystal's structure or ground state is in some doubt; see the notes after the results.", "values": {"mean_charges_e": {"Cr": 0.97, "Fe": 0.61, "As": -0.79}, "mean_basin_volumes_Å3": {"Cr": 10.8, "Fe": 11.4, "As": 21.1}}, "structure": {"cell": {"a": 5.525, "b": 6.292, "c": 3.696}, "sites": [["Cr", "2a", 0, 0, 0], ["Fe", "2d", 0, 0.5, 0.5], ["As", "4g", 0.2438, 0.3379, 0]], "relaxed_in": "r²SCAN", "starting_structure": "a calculated one from the Materials Project"}, "ground_state": {"method": "r²SCAN", "program": "our DFT code", "energy_above_hull_meV_per_atom": 45, "magnetic_order": "ferromagnetic", "kind_of_order_is_decided_in_this_method": false}, "notes_on_the_results": {"notes": ["The remaining notes are on the crystal's structure and ground state.", "The magnetic order is undecided, since the lowest states are too close to rank with confidence."]}, "run_times": {"this_property": ["Our DFT code, r²SCAN single point with Bader charges (8 atoms, 672 k-points, spin-polarised): 51 s on 16 vCPUs (AMD EPYC)."]}}